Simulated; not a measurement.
{"formula": "SrS3", "space_group": "Aea2", "property": "band gap", "method": {"name": "HSE06, without phonons or spin–orbit coupling, but for the values that name the coupling", "program": "dft", "known_error": "In our tests on 150 semiconductors to which it gave 1 to 4 eV, HSE06 missed the measured gap by 0.3 eV on average, and was up to about 1 eV too narrow in ionic ones."}, "notes": ["Coordinates of k are in the reciprocal axes of the conventional cell.", "The remaining notes are on the crystal's structure and ground state.", "A real form can lie above another if it is made at high pressure or temperature. DFT can also misrank two forms, as r²SCAN puts rutile above anatase, and hcp Co above bcc."], "structure": {"cell": {"a": 6.825, "b": 8.121, "c": 7.088}, "sites": [["Sr", "4a", 0, 0, 0], ["S", "4a", 0, 0, 0.4635], ["S", "8b", 0.1394, 0.1673, 0.6405]], "relaxed_in": "r²SCAN+rVV10", "starting_structure": "a calculated one from the Materials Project"}, "values": {"band_gap_eV": 2.02, "gap_type": "direct", "valence_top_at": "zone-boundary point k = (0, 1, 0)", "conduction_bottom_at": "zone-boundary point k = (0, 1, 0)", "least_direct_gap_eV": 2.02, "band_gap_with_spin_orbit_eV": 2.02}, "ground_state": {"method": "r²SCAN+rVV10", "program": "dft", "energy_above_hull_meV_per_atom": 22, "band_gap_eV": 1.25, "magnetic_order": "none"}, "notes_on_the_results": {"notes": ["Spin–orbit coupling doesn't change the gap in r²SCAN on this structure, and so is taken not to change HSE06's.", "The remaining notes are on the crystal's structure and ground state.", "Another structure of this formula, one built by analogy with a form of BaS₃, in space group P-42_1m, lies 10 meV per atom below the crystal."]}, "run_times": {"this_property": ["HSE06 single point with band energies (8 atoms, 108 k-points, bands at 2 k-points): 21 s on 16 vCPUs (Intel Xeon).", "r²SCAN single point, 2 runs (8 atoms): 5 s (60 k-points) and 8 s (192 k-points) on 4 vCPUs.", "r²SCAN single point with band energies (8 atoms, 60 k-points, bands at 79 k-points): 7 s on 16 vCPUs (Intel Xeon).", "r²SCAN single point with band energies (8 atoms, 60 k-points, bands at 15 k-points): 7 s on 4 vCPUs (AMD EPYC 9R45).", "r²SCAN+SOC single point with band energies (8 atoms, 60 k-points, with a search for the band edges over many further k-points): 24 s on 16 vCPUs (AMD EPYC).", "Together these used 15 vCPU-minutes.", "Of these, the runs added for a study of the band edges with spin–orbit coupling (methods run: r²SCAN, r²SCAN+SOC) used 9.6 vCPU-minutes.", "A calculation may also rest on runs that weren't added for it."]}}